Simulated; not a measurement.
{"formula": "MnCo10B3", "space_group": "Fm-3m", "property": "plasma frequency and Fermi velocity", "method": {"name": "r²SCAN", "program": "The DFT code and BoltzTraP2 26.3.1", "known_error": "In our tests on 28 metals, its plasma frequencies missed the measured ones by 13% in the median and were mostly too high, most of all in the magnets Fe and FeSn, at 1.7 and 2.6 times the measured."}, "notes": ["BoltzTraP2 interpolated the bands from 3276 irreducible k-points. The sums over the Fermi surface are at 300 K, without spin–orbit coupling. The plasma frequency is Drude's, unscreened. All electrons are taken to have one mean free path λ, which isn't calculated. Correlations that make electrons heavier are left out.", "These are the figures of the magnetic order that is given, and can change much with that order.", "The remaining notes are on the crystal's structure and ground state.", "r²SCAN puts the magnetic metals Cr, Fe and Co too low in energy beside many of their compounds, so one that has been made can seem unstable, most of all where that element is among its competing phases.", "r²SCAN can give a metal moments that are too large, or that the real one lacks, and can choose the wrong order."], "structure": {"cell": {"a": 10.372}, "sites": [["Mn", "8c", 0.25, 0.25, 0.25], ["Co", "32f", 0.3817, 0.3817, 0.3817], ["Co", "48h", 0, 0.1682, 0.1682], ["B", "24e", 0.28, 0, 0]], "relaxed_in": "r²SCAN", "starting_structure": "a calculated one from the Alexandria database"}, "values": {"plasma_frequency_eV": 2.22, "rms_fermi_velocity_1e5_m_per_s": 1.47, "resistivity_times_mean_free_path_1e-16_ohm_m2": 19.5, "spin_polarisation_of_current_percent": 62}, "ground_state": {"method": "r²SCAN", "program": "dft", "energy_above_hull_meV_per_atom": 78, "magnetic_order": "ferromagnetic"}, "notes_on_the_results": {"notes": ["The mean plasma frequency is 2.00 eV for the majority spin and 0.97 eV for the minority spin, which add in squares. In these sums the two spins have 0.24 and 0.63 states per eV and atom, with root-mean-square velocities of 2.54 and 0.75 × 10⁵ m/s. With one relaxation time, the current's spin polarisation is 62%, in favour of the majority spin."]}, "run_times": {"this_property": ["r²SCAN single point with band energies, 45 runs (28 atoms, 7×7×7 k-mesh, spin-polarised): from 29 s (bands at 35 k-points) to 2.9 min (bands at 177 k-points) on 16 vCPUs, summing to 59 min.", "BoltzTraP2, band interpolation and Boltzmann transport, 6 runs (28 atoms, 35 bands): from 9 s (195 irreducible k-points) to 47 s (1,240 irreducible k-points) on 4 vCPUs (AMD EPYC), summing to 1.7 min.", "BoltzTraP2, band interpolation and Boltzmann transport (28 atoms, 35 bands, 3,276 irreducible k-points): 3.1 min on 32 vCPUs (Intel Xeon).", "Together these used 17 vCPU-hours."]}}